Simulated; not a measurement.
{"material": "amorphous SiO₂/largely crystalline HfO₂ with an oxide layer of 75% Pb and 25% Cs", "family": "dipole layers between amorphous silica and largely crystalline hafnia", "design": {"dopant": "Cs", "codopant": "Pb", "share": 75}, "added_cations_1e14_per_cm2": {"Cs": 1.81, "Pb": 5.44}, "method": "Learned potentials made this structure. NEP89 quenched the two films, and PET-MAD relaxed them, and then, with every mass set to 25 u, melted the middle of the stack at 5000 K, held it at 3200 K for 4.5 ps, cooled it to 1400 K in 9 ps and then to 100 K, and relaxed it. r²SCAN at 500 eV (PAW, Γ point, dipole correction) then relaxed it for up to 12 steps, towards 0.12 eV/Å. Atoms tagged 0 stayed where the potentials put them, and those tagged 2 moved as one body. The undoped stacks' and crystalline oxides' values were calculated beforehand in the DFT code, with the same PAW files. A threshold shift is the vacuum step of a blank, which is the same stack with a layer of HfO₂, less this stack's.", "check_against_measurements": "This method missed its check: for six elements, differences between mean shifts were 0.32 V off, where 0.25 was allowed and predicting no change gives 0.44. That supports a large change's direction, and not its size. The other quantities are unchecked. No measured shift was compared for Cs. No measured shift was compared for Pb.", "limits": "There is no silicon channel, gate metal or fixed charge, and the layer was put at the interface by hand. The potentials have no explicit long-range electrostatics. PET-MAD's energies favour large dipoles more than r²SCAN's do, so it probably exaggerates differences between layers. The slab's free faces can set its gap. The melt's height is fixed by an assumed volume for each oxide, which the added thickness mostly repeats.", "note": "This is one small glass. Its step scatters from glass to glass by 0.6 to 1.2 V, depending on the layer, so only the mean of many is a prediction. A state's shares are as the DFT code divides it among the atoms, and another division would give other shares.", "zero_of_the_shifts": "The blank only adds HfO₂ to HfO₂, which should shift nothing, yet its vacuum step lies 0.26 ± 0.05 V from that of the stack with no layer, for an unknown cause. So the zero of these shifts is unsure by about that much, and those from the blank were mostly more negative than the measured ones.", "threshold_shift_of_all_cells_V": {"mean": -1.32, "standard_error": 0.08, "cells": 127, "mean_from_the_stack_with_no_layer": -1.052}, "r2SCAN": {"vacuum_step_hafnia_less_silica_eV": -0.263, "slab_gap_eV": 1.969, "highest_filled_state_shares": {"Si": 0.0, "O": 0.73, "Hf": 0.06, "Pb": 0.21, "Cs": 0.0}, "lowest_empty_state_shares": {"Si": 0.01, "O": 0.29, "Hf": 0.01, "Pb": 0.66, "Cs": 0.03}, "threshold_shift_V": -1.338, "largest_force_left_eV_per_angstrom": 0.367, "dopants": {"Cs": {"effective_coordination_number": 5.3, "oxygen_bond_angstrom": 3.159, "share_of_its_oxygens_on_Si": 0.36, "share_of_its_oxygens_on_Hf": 0.64}, "Pb": {"effective_coordination_number": 3.99, "oxygen_bond_angstrom": 2.362, "share_of_its_oxygens_on_Si": 0.23, "share_of_its_oxygens_on_Hf": 0.77}}, "Si_O_Si_bridges": 45, "oxygens_on_one_Si": 6, "O_O_bonds": 0}, "structure_from_the_learned_potentials": {"cell_angstrom": [10.5, 10.5, 30.0], "elements": "Si Si Si Si O Si O O O O O O O O Si O Si O O O O Si Si O Si O Si Si O Si O Si O O Si O O Si Si O Si O O O Si O Si O O O O O O O O Si O O O Si O O O O O O Si O O O Si O O O O Hf Hf Hf O O Hf O Hf O Hf O O Hf O O Hf Hf O O Hf Hf O O Hf Hf O O O O Hf O O Hf O Hf O O Hf O O O O O O O Hf O O O O Hf Hf O O O O O Hf Hf O O O O O O O O Hf Hf O Pb Cs O O O Pb Cs Pb O Pb O Pb Pb O", "tags": "101101010100101010011001100100000010100100011100110111110010110101011110122222222111122111122121111111221112212121212212111211212211122212122222111111111111111", "positions_angstrom": [[3.114, 10.391, 11.878], [0.029, 0.477, 6.345], [5.504, 1.187, 10.944], [1.262, 1.1, 9.917], [0.359, 4.674, 5.705], [9.478, 2.539, 10.978], [9.82, 3.483, 7.727], [9.356, 1.027, 11.685], [0.684, 6.24, 7.915], [6.905, 0.823, 11.661], [0.181, 1.954, 5.693], [3.672, 9.9, 7.997], [9.854, 7.479, 10.298], [10.15, 7.222, 5.716], [4.533, 3.887, 9.653], [7.643, 7.976, 5.794], [10.3, 6.205, 9.316], [6.54, 6.491, 7.592], [8.519, 3.264, 5.425], [5.401, 0.158, 9.698], [0.584, 2.378, 14.168], [5.299, 6.483, 8.604], [2.772, 0.63, 7.395], [2.769, 6.414, 11.726], [8.193, 10.446, 11.274], [7.267, 3.893, 7.647], [9.726, 9.904, 8.865], [2.051, 5.069, 11.229], [4.418, 3.445, 8.096], [9.18, 8.419, 6.221], [9.658, 9.838, 5.545], [4.358, 3.107, 6.526], [4.987, 6.878, 5.514], [2.139, 1.494, 8.623], [0.198, 3.718, 13.378], [1.559, 10.446, 6.553], [0.303, 8.413, 12.579], [0.732, 6.16, 6.285], [6.57, 6.749, 6.004], [5.158, 7.989, 9.246], [3.713, 6.039, 6.176], [9.44, 8.628, 7.84], [3.912, 6.239, 7.78], [5.338, 2.721, 10.476], [4.404, 9.412, 9.365], [2.584, 9.772, 13.263], [8.556, 4.02, 8.602], [9.779, 0.637, 7.789], [4.429, 0.817, 12.103], [8.886, 6.558, 12.709], [2.232, 6.563, 5.783], [0.317, 2.379, 10.113], [5.388, 5.291, 9.708], [8.378, 9.036, 12.027], [8.362, 3.096, 9.943], [8.723, 5.914, 14.232], [7.074, 5.351, 5.354], [8.817, 5.601, 8.925], [9.562, 3.524, 12.218], [9.993, 3.36, 6.116], [1.519, 4.339, 12.624], [1.979, 0.944, 11.362], [3.708, 4.437, 5.828], [0.569, 10.112, 9.73], [3.584, 1.677, 6.437], [0.721, 5.297, 10.304], [7.146, 3.866, 6.022], [3.104, 4.111, 10.405], [3.399, 9.342, 10.661], [8.369, 10.134, 9.711], [9.492, 7.808, 11.877], [5.812, 2.971, 5.792], [6.1, 9.964, 18.859], [0.806, 6.717, 24.593], [7.81, 6.717, 24.586], [4.309, 0.098, 23.116], [6.058, 2.762, 24.216], [7.809, 0.1, 23.118], [6.058, 4.233, 22.824], [9.561, 6.762, 22.631], [9.558, 2.762, 24.223], [9.147, 0.882, 18.714], [2.504, 7.266, 20.57], [6.056, 3.804, 18.579], [9.697, 7.272, 20.569], [6.06, 6.761, 22.631], [9.559, 4.233, 22.832], [4.128, 9.732, 19.147], [4.379, 8.233, 20.544], [3.007, 0.875, 18.714], [2.64, 7.348, 17.181], [7.809, 5.348, 23.113], [7.805, 3.91, 24.644], [7.734, 5.687, 20.977], [0.809, 5.35, 23.119], [2.5, 1.734, 20.504], [0.834, 5.695, 20.57], [4.068, 0.318, 20.979], [8.067, 9.727, 19.137], [4.263, 4.566, 19.234], [3.824, 6.325, 15.79], [3.965, 3.113, 20.54], [2.555, 1.513, 22.634], [2.558, 9.486, 22.832], [7.843, 4.635, 19.214], [9.958, 8.686, 18.989], [0.808, 0.506, 20.94], [0.807, 0.1, 23.119], [6.06, 1.51, 22.633], [6.093, 7.128, 20.611], [2.555, 6.764, 22.635], [3.11, 6.277, 18.831], [4.309, 5.349, 23.115], [9.48, 3.835, 18.243], [4.31, 6.715, 24.589], [9.193, 6.27, 18.803], [9.558, 9.484, 22.827], [4.309, 3.908, 24.642], [2.307, 8.647, 18.959], [6.059, 9.482, 22.827], [9.595, 1.738, 20.504], [7.818, 8.224, 20.529], [2.576, 3.834, 18.308], [0.808, 1.468, 24.594], [8.097, 8.725, 17.305], [9.826, 7.477, 17.195], [2.558, 2.762, 24.219], [0.848, 8.157, 21.138], [7.807, 9.159, 24.644], [0.805, 9.16, 24.644], [8.138, 3.131, 20.489], [4.415, 5.683, 20.974], [0.76, 4.592, 18.812], [2.557, 8.012, 24.22], [4.309, 9.157, 24.643], [0.809, 3.91, 24.646], [4.223, 8.702, 17.281], [7.809, 1.467, 24.593], [0.792, 2.915, 20.124], [4.308, 1.466, 24.588], [2.559, 4.235, 22.83], [9.558, 1.513, 22.637], [6.059, 8.011, 24.216], [9.558, 8.011, 24.217], [0.908, 6.083, 17.355], [0.413, 0.067, 13.74], [8.356, 2.307, 16.102], [9.072, 6.959, 15.402], [8.043, 0.329, 20.983], [6.171, 6.344, 18.788], [5.002, 5.438, 14.148], [3.1, 2.201, 16.021], [6.07, 1.816, 20.321], [1.0, 8.499, 16.502], [6.171, 7.593, 16.807], [7.214, 5.348, 14.448], [0.863, 10.309, 18.145], [2.023, 7.404, 13.559], [9.919, 4.769, 14.356]]}, "structure_after_r2SCAN": {"cell_angstrom": [10.5, 10.5, 30.0], "elements": "Si Si Si Si O Si O O O O O O O O Si O Si O O O O Si Si O Si O Si Si O Si O Si O O Si O O Si Si O Si O O O Si O Si O O O O O O O O Si O O O Si O O O O O O Si O O O Si O O O O Hf Hf Hf O O Hf O Hf O Hf O O Hf O O Hf Hf O O Hf Hf O O Hf Hf O O O O Hf O O Hf O Hf O O Hf O O O O O O O Hf O O O O Hf Hf O O O O O Hf Hf O O O O O O O O Hf Hf O Pb Cs O O O Pb Cs Pb O Pb O Pb Pb O", "tags": "101101010100101010011001100100000010100100011100110111110010110101011110122222222111122111122121111111221112212121212212111211212211122212122222111111111111111", "positions_angstrom": [[3.198, 10.432, 11.837], [0.029, 0.477, 6.345], [5.586, 1.2, 10.878], [1.274, 1.105, 9.931], [0.359, 4.674, 5.705], [9.54, 2.59, 11.019], [9.82, 3.483, 7.727], [9.362, 1.104, 11.704], [0.684, 6.24, 7.915], [6.921, 0.741, 11.664], [0.181, 1.954, 5.693], [3.672, 9.9, 7.997], [9.989, 7.526, 10.238], [10.15, 7.222, 5.716], [4.601, 3.878, 9.637], [7.643, 7.976, 5.794], [10.319, 6.189, 9.314], [6.54, 6.491, 7.592], [8.519, 3.264, 5.425], [5.468, 0.186, 9.62], [0.852, 2.474, 14.16], [5.299, 6.483, 8.604], [2.772, 0.63, 7.395], [2.837, 6.48, 11.441], [8.279, 10.474, 11.295], [7.267, 3.893, 7.647], [9.726, 9.904, 8.865], [2.139, 5.089, 11.106], [4.418, 3.445, 8.096], [9.18, 8.419, 6.221], [9.658, 9.838, 5.545], [4.358, 3.107, 6.526], [4.987, 6.878, 5.514], [2.139, 1.494, 8.623], [0.446, 3.773, 13.342], [1.559, 10.446, 6.553], [0.538, 8.54, 12.5], [0.732, 6.16, 6.285], [6.57, 6.749, 6.004], [5.199, 8.001, 9.218], [3.713, 6.039, 6.176], [9.44, 8.628, 7.84], [3.912, 6.239, 7.78], [5.488, 2.744, 10.411], [4.462, 9.433, 9.335], [2.831, 9.751, 13.223], [8.556, 4.02, 8.602], [9.779, 0.637, 7.789], [4.461, 0.935, 12.003], [9.212, 6.626, 12.626], [2.232, 6.563, 5.783], [0.349, 2.395, 10.117], [5.431, 5.296, 9.698], [8.534, 9.054, 12.02], [8.413, 3.154, 9.983], [9.278, 6.181, 14.224], [7.074, 5.351, 5.354], [8.817, 5.601, 8.925], [9.721, 3.569, 12.263], [9.993, 3.36, 6.116], [1.725, 4.38, 12.531], [2.013, 0.934, 11.351], [3.708, 4.437, 5.828], [0.571, 10.128, 9.718], [3.584, 1.677, 6.437], [0.74, 5.239, 10.259], [7.146, 3.866, 6.022], [3.167, 4.06, 10.348], [3.494, 9.374, 10.638], [8.391, 10.148, 9.725], [9.746, 7.922, 11.817], [5.812, 2.971, 5.792], [7.21, 10.943, 18.133], [1.928, 7.622, 23.96], [8.931, 7.622, 23.952], [5.431, 1.003, 22.482], [7.18, 3.668, 23.582], [8.93, 1.005, 22.484], [7.18, 5.138, 22.19], [10.682, 7.667, 21.997], [10.679, 3.667, 23.589], [10.238, 1.752, 18.131], [3.645, 8.174, 19.936], [7.106, 4.754, 17.985], [10.841, 8.202, 20.002], [7.181, 7.666, 21.997], [10.681, 5.138, 22.198], [5.241, 10.656, 18.481], [5.524, 9.153, 19.857], [4.116, 1.795, 18.074], [3.662, 8.284, 16.575], [8.931, 6.253, 22.479], [8.926, 4.815, 24.01], [8.795, 6.566, 20.346], [1.93, 6.255, 22.485], [3.6, 2.625, 19.874], [1.983, 6.619, 19.969], [5.187, 1.23, 20.328], [9.134, 10.621, 18.57], [5.285, 5.438, 18.58], [4.605, 7.232, 15.108], [5.025, 4.03, 19.92], [3.677, 2.418, 22.0], [3.679, 10.391, 22.198], [8.922, 5.521, 18.588], [11.002, 9.555, 18.384], [1.907, 1.393, 20.255], [1.928, 1.005, 22.485], [7.182, 2.415, 21.999], [7.203, 7.998, 19.964], [3.676, 7.669, 22.001], [4.246, 7.205, 18.169], [5.43, 6.254, 22.481], [10.526, 4.684, 17.62], [5.432, 7.62, 23.955], [10.386, 7.076, 18.309], [10.679, 10.39, 22.193], [5.431, 4.813, 24.008], [3.39, 9.568, 18.327], [7.181, 10.387, 22.193], [10.686, 2.668, 19.89], [8.913, 9.128, 19.942], [3.595, 4.745, 17.661], [1.93, 2.373, 23.96], [9.179, 9.614, 16.65], [10.821, 8.268, 16.694], [3.68, 3.667, 23.585], [1.994, 9.083, 20.514], [8.929, 10.064, 24.01], [1.927, 10.065, 24.011], [9.21, 4.03, 19.874], [5.533, 6.594, 20.304], [1.78, 5.479, 18.224], [3.679, 8.918, 23.586], [5.431, 10.062, 24.009], [1.93, 4.815, 24.012], [5.297, 9.584, 16.644], [8.93, 2.372, 23.959], [1.876, 3.838, 19.546], [5.429, 2.371, 23.954], [3.68, 5.14, 22.196], [10.679, 2.418, 22.003], [7.18, 8.916, 23.582], [10.679, 8.916, 23.583], [1.984, 6.986, 16.774], [0.733, 0.043, 13.979], [8.543, 2.855, 15.897], [9.9, 7.379, 15.121], [9.122, 1.24, 20.356], [7.419, 7.352, 18.076], [6.061, 6.776, 13.561], [3.703, 3.141, 15.237], [7.141, 2.736, 19.73], [1.867, 9.35, 15.853], [7.265, 8.537, 16.139], [7.77, 5.804, 14.655], [1.914, 11.232, 17.618], [2.292, 7.405, 13.401], [10.323, 4.923, 14.32]]}, "run_times": ["melt and quench of 2 cells with the learned potential PET-MAD, 64 runs (159 atoms): 3,173 to 6,071 s each on 4 vCPUs (AMD EPYC).", "r²SCAN relaxation, 127 runs (159 atoms): 117 to 1,198 s each on 16 vCPUs (AMD EPYC, Intel Xeon).", "HSE06 single point, 4 runs (159 atoms): 474 to 796 s each on 16 vCPUs (AMD EPYC, Intel Xeon)."]}